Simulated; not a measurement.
{"formula": "Mg2Ni2In", "space_group": "C2/c", "property": "optical response and colour of a metal", "method": {"name": "r²SCAN", "program": "dft", "known_error": "In our tests on 21 metals, its reflectance near 633 nm missed the measured one by 4 percentage points in the median, but by 19 to 28 in copper, TiN and AuAl₂, and in an earlier test by 38 in VN."}, "notes": ["The spectrum is that of independent particles, without local fields or spin–orbit coupling. The free electrons' damping isn't calculated, but taken as 0.1 eV. The transitions between bands are smeared by 0.1 eV, and their lifetimes, which would smooth peaks and dips, are left out.", "A reflectance is a flat surface's at normal incidence, and the colour is that of its mirror reflection in daylight. They and ε are means over polarisations. The film is free-standing and has that mean ε, and the sunlight is AM1.5G. The sphere is far smaller than the wavelength, and a value for a range is a mean over photon energy. The dip is the lowest clear local minimum from 390 to 750 nm, and its place is only rough.", "The lowest plasmon is taken as the first energy at which ε₁ rises through zero with an ε₂ under 2, or under 5 if that zero is sharp. The strongest peak of energy loss can lie far higher. Over 8 eV ε₁ often grazes zero, so the plasmon can be many eV wide, and another zero could have counted. Its energy hasn't been tested against measurement."], "structure": {"cell": {"a": 9.232, "b": 4.999, "c": 7.441, "beta": 106.03}, "sites": [["Mg", "8f", 0.1561, 0.1577, 0.1514], ["Ni", "8f", 0.1377, 0.347, 0.5], ["In", "4e", 0, 0.6787, 0.25]], "relaxed_in": "r²SCAN", "starting_structure": "a calculated one from the Alexandria database"}, "values": {"unscreened_plasma_energy_of_free_electrons_eV": 3.83, "least_unscreened_plasma_energy_over_polarisations_eV": 3.05, "polarisation_of_plasmon_and_onset": "in the direction in which the crystal conducts best", "lowest_plasmon_eV": 12.58, "interband_onset_eV": null, "reflectance_percent": {"450 nm": 55, "550 nm": 57, "633 nm": 61, "650 nm": 61}, "permittivity_at_633_nm": {"ε1": -6.0, "ε2": 20}, "dip_in_reflectance": {"wavelength_nm": 480, "reflectance_percent": 54}, "interband_ε2": {"0.5 eV": 94, "0.75 eV": 60, "1 eV": 37, "1.25 eV": 31, "1.5 eV": 25, "2 eV": 19, "3 eV": 15, "5 eV": 4.8}, "plasmonic_quality_−ε1/ε2_at_633_nm": 0.3, "colour_CIELAB": {"L*": 81, "a*": 2, "b*": 2, "C*": 3}, "sunlight_absorbed_by_an_opaque_piece_percent": 36, "daylight_through_a_10_nm_film_percent": 25, "width_of_hyperbolic_range_eV": 0.0, "absorption_of_a_small_sphere_in_water_um2_per_um3": {"400 to 700 nm": 16, "700 to 1350 nm": 4.7}, "mean_interband_ε2_from_800_to_2500_nm": 46}, "ground_state": {"method": "r²SCAN", "program": "dft", "energy_above_hull_meV_per_atom": 53, "magnetic_order": "none"}, "notes_on_the_results": {"notes": ["The free electrons' plasma energy is 3.83 eV (4.6 nearly perpendicular to the ab plane, 3.7 along b and 3.1 at 6° from a). The plasmon is given for light polarised in the direction in which the crystal conducts best. With the transitions between bands, the lowest plasmon lies at 12.58 eV, where that polarisation's ε₁ rises through zero and ε₂, with the free electrons' part, is 0.76.", "For light polarised in the direction in which the crystal conducts best, the ε₂ of the transitions between bands is already over 1 at 0.3 eV, the lowest energy that is looked at, so no onset is given. A clear window, in which it stays under 1 just above the plasmon, is looked for only where the plasmon lies under 5 eV.", "At 633 nm, depending on the polarisation, the reflectance runs from 57 to 65%, a contrast of 8 points.", "The absorption of a small sphere of it in water has no strong, clear peak between 0.5 and 5 eV, but rises to 109 μm² per μm³ by 5 eV. The sphere's plasmon needs ε₁ near −3.5 and a small ε₂.", "From 2.47 eV to 2.73 eV, ε₁ is negative for one polarisation and positive for another, and that is the widest of several such stretches. But to count as hyperbolic it has to be larger in size than ε₂ in both, and no such range is 0.05 eV wide. Within that stretch it comes nearest at 2.60 eV, where ε is −5.3 + 15i perpendicular to the ab plane and 0.90 + 18i along a."]}, "run_times": {"this_property": ["r²SCAN single point with independent-particle optics (10 atoms, 405 k-points, 140 bands, k·p interpolation between the k-points): 66 s on 16 vCPUs (AMD EPYC)."]}}